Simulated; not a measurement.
{"molecule": "CoCp(CO)(NMe3)", "what": "How carbonyl(cyclopentadienyl)(trimethylamine)cobalt ionises, takes up an electron and breaks into ions, in the gas", "formula": "C9H14CoNO", "ligands": {"Cp": "cyclopentadienyl", "CO": "carbonyl", "NMe3": "trimethylamine"}, "about": "Each species is calculated as one molecule in vacuum, in its lowest form found. Molecules are chosen to fill series, and some have never been made.", "series": ["The ions of MCp(CO)(NMe3), in the gas", "The ions of CoCp(CO)L (L neutral), in the gas", "Ions by the loss of Cp from MCp(CO)(NMe3), in the gas", "Ions by the loss of Cp from CoCp(CO)L (L neutral), in the gas", "Ions by the loss of CO from MCp(CO)(NMe3), in the gas", "Ions by the loss of CO from CoCp(CO)L (L neutral), in the gas", "Ions by the loss of NMe3 from MCp(CO)(NMe3), in the gas", "Ions by the loss of L from CoCp(CO)L (L neutral), in the gas"], "method": {"program": "PySCF 2.15.1, with density fitting. Our own code converges most of its orbitals, by direct minimisation, moves the atoms, and does some of its sums in a faster order.", "structures": "Relaxed in ωB97X-D3(BJ) and def2-TZVP (def2-SVP on C and H past 12 atoms), with core potentials beyond Kr, and with diffuse s and p functions for an anion. Differences of its forces gave the harmonic vibrations. Hirshfeld's charges and spins rest on spherical, spin-restricted Hartree–Fock atoms in their ground configurations, with fractional fillings.", "search": "A neutral's shapes, conformers and spins were searched with the learned potential OrbMol-v2, and then with DFT. Each ion was relaxed in its likely spins, first in def2-SVP, from the neutral's structure, from forms that the potential proposed and, with up to 8 atoms, from stretched and bent ones. It's the lowest form that any start reached, even if its bonds changed. Other isomers weren't searched for, and may lie lower.", "energies": "Differences of single points on those structures, with all electrons and scalar relativity (X2C), in x2c-TZVPPall with diffuse s, p and d functions (on H, x2c-TZVPall with a diffuse s). Each electronic state is the lowest found in ωB97X-D3(BJ), and the other methods start from it. Open shells are unrestricted, and so is a singlet where that was found to lower it. The main method is ωB97M-V, whose VV10 term is added after convergence, and B2GP-PLYP is a double hybrid. Each species has the spin that is lowest in ωB97M-V, unless all three other functionals put another lower. PBE0, and r²SCAN more so, tend to spread a hole or an extra electron too widely, which makes such ions too stable. An anion counts only if it holds its electron, in ωB97M-V and at its own structure, since the energy of one that doesn't depends on the basis.", "shared_terms": "Every method's value includes the same spin–orbit shift, from two-component X2C with Boettger's screening, in a split-valence basis, with 30% exact and 70% non-collinear Slater exchange, whose spin part is scaled where a transition metal's spin would otherwise change. In tests that scaling itself lowered a state by up to 0.14 eV (2% of an ionisation energy), and which states had it isn't recorded. The shift can also miss much of a degenerate level's lowering, which matters most in small radicals of heavy metals. Adiabatic values and thresholds are for 0 K, with the same unscaled zero-point energies. Vertical ones have none. An affinity is positive where the anion lies below the neutral.", "neutrals_whose_search_was_refined_in_PBE0-D3(BJ)_in_dft": ["CoCp(CO)(NMe3)", "Cp", "CoCp(NMe3)", "CO", "CoCp(CO)", "NMe3"]}, "checks_against_measurements": ["On 24 measured vertical ionisation energies of transition metals' compounds (d⁰ and d¹⁰ halides and oxides, metallocenes and two carbonyls), ωB97M-V is off by a mean of 0.22 eV (2.3%), which passes the limit of 5% that was set beforehand, as do its trends. It had no case like this one, so this counts as unchecked.", "On 23 measured adiabatic ionisation energies of transition metals' compounds (small oxides, carbonyls, Cp compounds and three monofluorides), ωB97M-V is off by a mean of 0.22 eV (2.9%), which passes the limit of 5% that was set beforehand, as do its trends. It had no case like this one, so this counts as unchecked.", "On 36 measured adiabatic electron affinities of transition metals' compounds (mostly oxides and carbonyls, with only two halides), ωB97M-V is off by a mean of 0.20 eV (9.8%), which passes the limit of 12% that was set beforehand, as do its trends. It had no case like this one, so this counts as unchecked.", "On 14 measured vertical detachment energies (two thirds of them of metal halides' closed-shell anions), ωB97M-V is off by a mean of 0.13 eV (2.7%), but that is too few to judge. It gave no value for 1 more. Its mean signed error is -2.0%, and its largest is 0.22 eV. Its differences between related molecules are 17% off, and 5 of the 5 that are clearly not zero have the right sign. The other methods' mean errors are PBE0-D3(BJ) 11.1% on 14, r²SCAN-D4 15.0% on 14, B2GP-PLYP-D3(BJ) 5.4% on 14, CCSD(T) 1.2% on 14.", "On 16 measured thresholds of dissociative ionisation (of halomethanes, three hydrides and three carbonyls), ωB97M-V is off by a mean of 0.25 eV (2.1%), which passes the limit of 3% that was set beforehand, as do its trends. It had no case like this one, so this counts as unchecked.", "Vertical affinities and the other thresholds have no check of their own."], "check_of_the_search": "120 of these molecules, of up to 25 atoms, were drawn at random and calculated again from other starts, with twice the search. Of 63 main-group ones, 59 kept their ionisation energies and adiabatic affinity within 0.05 eV (about 0.5% of an ionisation energy), and in 1 a value changed by over 0.2 eV or only one search found the ion. Of 57 with a transition metal, 54 kept their ionisation energies and adiabatic affinity within 0.05 eV (about 0.5% of an ionisation energy), and in none a value changed by over 0.2 eV or only one search found the ion.", "check_in_a_second_code": "Psi4 1.11 repeated ωB97M-V's single points for 56 small molecules drawn at random, from its own first guess and with no search for the electronic state. Of 99 adiabatic ionisation energies and affinities, 88 agree within 0.02 eV (about 0.2% of an ionisation energy, or 1% of an affinity), and 9 differ by over 0.1 eV. In 8 of those Psi4's total energies are the higher, as they would be if it stopped in a higher state. The median difference is 0.3 meV. ", "doubts": ["Some of these results are doubtful; see the notes after them."], "ionisation": {"vertical_ionisation_energy": {"eV": {"ωB97M-V": 6.13, "PBE0-D3(BJ)": 6.15, "r²SCAN-D4": 5.98, "B2GP-PLYP-D3(BJ)": 5.98}, "agreement": "They agree on its sign, and span 0.17 eV (3% of ωB97M-V's).", "of_which_eV": {"spin–orbit": -0.01}}, "adiabatic_ionisation_energy": {"eV": {"ωB97M-V": 5.66, "PBE0-D3(BJ)": 5.73, "r²SCAN-D4": 5.58, "B2GP-PLYP-D3(BJ)": 5.3}, "agreement": "They agree on its sign, and span 0.43 eV (8% of ωB97M-V's).", "of_which_eV": {"zero-point": 0.11, "spin–orbit": 0.0}}, "the_ion's_relaxation_from_the_neutral's_structure_in_ωB97M-V_eV": -0.59, "the_orbital_that_is_emptied_in_ωB97M-V": {"percent_on": {"Co 3d": 46, "C 2p": 37, "N 2p": 6, "C 2s": 4}, "rms_radius_Å": 1.8, "without_that_electron_it_is_a": "doublet"}}, "attachment": {"adiabatic_electron_affinity": {"the_ion_is": "loosely held pieces", "eV": {"ωB97M-V": 0.41, "PBE0-D3(BJ)": 0.46, "r²SCAN-D4": 0.69, "B2GP-PLYP-D3(BJ)": 0.59}, "agreement": "They agree on its sign, and span 0.28 eV (68% of ωB97M-V's).", "of_which_eV": {"zero-point": 0.09, "spin–orbit": 0.0}}, "anion's_vertical_detachment_energy": {"the_ion_is": "loosely held pieces", "eV": {"ωB97M-V": 1.42, "PBE0-D3(BJ)": 1.37, "r²SCAN-D4": 1.61, "B2GP-PLYP-D3(BJ)": 1.22}, "agreement": "They agree on its sign, and span 0.39 eV (27% of ωB97M-V's).", "of_which_eV": {"spin–orbit": 0.0}}, "the_extra_electron's_orbital_in_the_relaxed_anion_in_ωB97M-V": {"percent_on": {"Co 3d": 65, "Co 4s": 21, "C 2p": 8}, "rms_radius_Å": 1.4, "without_that_electron_it_is_a": "triplet"}, "notes": ["At the neutral's structure, CoCp(CO)(NMe3)⁻ isn't bound in these calculations, so no vertical affinity is given.", "CoCp(CO)(NMe3)⁻ has 1 stretched or broken Co–N bond (4.40 Å). Without the long bond, its pieces are C6H5CoO (Hirshfeld charge -0.94) and C3H9N (Hirshfeld charge -0.06).", "A spectrum is unlikely to show the adiabatic value, since that form is so unlike the neutral, and a barrier may lie between them.", "With its dipole of 4.5 D in ωB97M-V, the neutral may hold an electron very weakly at its own structure, farther out than these bases reach."]}, "breaking": {"a_threshold_is": "The least energy that an electron has to bring, for two parts at rest in their lowest forms. An ion can appear later than that, since no barrier or rate of breaking is calculated, and attachment happens only at the molecule's resonances, which aren't calculated either. A negative threshold means that the step gives out energy. To break a bond into neutrals or an ion pair, an electron usually has to excite the molecule first, which can take several eV more than the energy given. Only the breaks that are listed were calculated, and another, such as one within a ligand or the loss of H2 or HX, may need less.", "breaks": [{"parts": [{"species": "Co(CO)(NMe3)", "name": "carbonyl(trimethylamine)cobalt", "spins": {"Co(CO)(NMe3)": "doublet", "Co(CO)(NMe3)⁺": "triplet"}, "in_ωB97M-V_eV": {"adiabatic ionisation energy": 5.49}, "notes": ["No form of Co(CO)(NMe3)⁻ was found that holds its electron and lies less than 1 eV above Co(CO)(NMe3), in ωB97X-D3(BJ) and without zero-point energy."]}, {"species": "Cp", "name": "cyclopentadienyl radical", "spins": {"Cp": "doublet", "Cp⁺": "triplet", "Cp⁻": "singlet"}, "in_ωB97M-V_eV": {"adiabatic ionisation energy": 8.32, "adiabatic electron affinity": 1.78}}], "thresholds": [{"bond dissociation energy at 0 K": "CoCp(CO)(NMe3) → Co(CO)(NMe3) + Cp", "eV": {"ωB97M-V": 2.96, "PBE0-D3(BJ)": 2.9, "r²SCAN-D4": 2.78, "B2GP-PLYP-D3(BJ)": 2.84}, "agreement": "They agree on its sign, and span 0.18 eV (6% of ωB97M-V's).", "of_which_eV": {"zero-point": -0.13, "spin–orbit": -0.01}}, {"dissociative ionisation": "e⁻ + CoCp(CO)(NMe3) → Co(CO)(NMe3)⁺ + Cp + 2 e⁻", "eV": {"ωB97M-V": 8.45, "PBE0-D3(BJ)": 8.44, "r²SCAN-D4": 8.73, "B2GP-PLYP-D3(BJ)": 7.81}, "agreement": "They agree on its sign, and span 0.92 eV (11% of ωB97M-V's).", "of_which_eV": {"zero-point": -0.13, "spin–orbit": 0.0}, "dissociation_energy_of_CoCp(CO)(NMe3)⁺_into_these_in_ωB97M-V_eV": 2.78}, {"dissociative ionisation": "e⁻ + CoCp(CO)(NMe3) → Co(CO)(NMe3) + Cp⁺ + 2 e⁻", "eV": {"ωB97M-V": 11.28, "PBE0-D3(BJ)": 11.14, "r²SCAN-D4": 10.97, "B2GP-PLYP-D3(BJ)": 11.02}, "agreement": "They agree on its sign, and span 0.31 eV (3% of ωB97M-V's).", "of_which_eV": {"zero-point": -0.05, "spin–orbit": -0.01}, "dissociation_energy_of_CoCp(CO)(NMe3)⁺_into_these_in_ωB97M-V_eV": 5.61}, {"dissociative attachment": "e⁻ + CoCp(CO)(NMe3) → Co(CO)(NMe3) + Cp⁻", "eV": {"ωB97M-V": 1.18, "PBE0-D3(BJ)": 1.16, "r²SCAN-D4": 1.09, "B2GP-PLYP-D3(BJ)": 1.0}, "agreement": "They agree on its sign, and span 0.18 eV (15% of ωB97M-V's).", "of_which_eV": {"zero-point": -0.13, "spin–orbit": -0.01}, "dissociation_energy_of_CoCp(CO)(NMe3)⁻_into_these_in_ωB97M-V_eV": 1.59}, {"ion pair": "e⁻ + CoCp(CO)(NMe3) → Co(CO)(NMe3)⁺ + Cp⁻ + e⁻", "eV": {"ωB97M-V": 6.66, "PBE0-D3(BJ)": 6.71, "r²SCAN-D4": 7.04, "B2GP-PLYP-D3(BJ)": 5.98}, "agreement": "They agree on its sign, and span 1.06 eV (16% of ωB97M-V's).", "of_which_eV": {"zero-point": -0.13, "spin–orbit": 0.0}}]}, {"parts": [{"species": "CoCp(NMe3)", "name": "(cyclopentadienyl)(trimethylamine)cobalt", "spins": {"CoCp(NMe3)": "triplet", "CoCp(NMe3)⁺": "quartet", "CoCp(NMe3)⁻": "quartet"}, "in_ωB97M-V_eV": {"adiabatic ionisation energy": 5.55, "adiabatic electron affinity, to CoCp(NMe3)⁻ (as loosely held pieces)": -0.59}, "notes": ["CoCp(NMe3)⁻ has 1 stretched or broken Co–N bond (4.87 Å). Without the long bond, its pieces are C5H5Co (Hirshfeld charge -0.92) and C3H9N (Hirshfeld charge -0.08)."]}, {"species": "CO", "name": "carbon monoxide", "spins": {"CO": "singlet", "CO⁺": "doublet"}, "in_ωB97M-V_eV": {"adiabatic ionisation energy": 14.21}, "notes": ["No form of CO⁻ was found that holds its electron and lies less than 1 eV above CO, in ωB97X-D3(BJ) and without zero-point energy."]}], "thresholds": [{"bond dissociation energy at 0 K": "CoCp(CO)(NMe3) → CoCp(NMe3) + CO", "eV": {"ωB97M-V": 1.04, "PBE0-D3(BJ)": 1.33, "r²SCAN-D4": 1.66, "B2GP-PLYP-D3(BJ)": 0.56}, "agreement": "They agree on its sign, and span 1.10 eV (106% of ωB97M-V's).", "of_which_eV": {"zero-point": -0.08, "spin–orbit": 0.0}}, {"dissociative ionisation": "e⁻ + CoCp(CO)(NMe3) → CoCp(NMe3)⁺ + CO + 2 e⁻", "eV": {"ωB97M-V": 6.59, "PBE0-D3(BJ)": 6.78, "r²SCAN-D4": 7.29, "B2GP-PLYP-D3(BJ)": 6.46}, "agreement": "They agree on its sign, and span 0.83 eV (13% of ωB97M-V's).", "of_which_eV": {"zero-point": -0.03, "spin–orbit": 0.0}, "dissociation_energy_of_CoCp(CO)(NMe3)⁺_into_these_in_ωB97M-V_eV": 0.93}, {"dissociative ionisation": "e⁻ + CoCp(CO)(NMe3) → CoCp(NMe3) + CO⁺ + 2 e⁻", "eV": {"ωB97M-V": 15.25, "PBE0-D3(BJ)": 15.3, "r²SCAN-D4": 15.49, "B2GP-PLYP-D3(BJ)": 14.58}, "agreement": "They agree on its sign, and span 0.91 eV (6% of ωB97M-V's).", "of_which_eV": {"zero-point": -0.07, "spin–orbit": 0.0}, "dissociation_energy_of_CoCp(CO)(NMe3)⁺_into_these_in_ωB97M-V_eV": 9.59}, {"dissociative attachment": "e⁻ + CoCp(CO)(NMe3) → CoCp(NMe3)⁻ (as loosely held pieces) + CO", "eV": {"ωB97M-V": 1.63, "PBE0-D3(BJ)": 1.77, "r²SCAN-D4": 2.1, "B2GP-PLYP-D3(BJ)": 1.19}, "agreement": "They agree on its sign, and span 0.91 eV (56% of ωB97M-V's).", "of_which_eV": {"zero-point": -0.2, "spin–orbit": 0.0}, "dissociation_energy_of_CoCp(CO)(NMe3)⁻_into_these_in_ωB97M-V_eV": 2.05}, {"ion pair": "e⁻ + CoCp(CO)(NMe3) → CoCp(NMe3)⁻ (as loosely held pieces) + CO⁺ + e⁻", "eV": {"ωB97M-V": 15.84, "PBE0-D3(BJ)": 15.75, "r²SCAN-D4": 15.93, "B2GP-PLYP-D3(BJ)": 15.21}, "agreement": "They agree on its sign, and span 0.72 eV (5% of ωB97M-V's).", "of_which_eV": {"zero-point": -0.19, "spin–orbit": 0.0}}]}, {"parts": [{"species": "CoCp(CO)", "name": "carbonyl(cyclopentadienyl)cobalt", "spins": {"CoCp(CO)": "triplet", "CoCp(CO)⁺": "quartet", "CoCp(CO)⁻": "doublet"}, "in_ωB97M-V_eV": {"adiabatic ionisation energy": 7.19, "adiabatic electron affinity": 0.83}}, {"species": "NMe3", "name": "trimethylamine", "spins": {"NMe3": "singlet", "NMe3⁺": "doublet"}, "in_ωB97M-V_eV": {"adiabatic ionisation energy": 7.72}, "notes": ["No form of NMe3⁻ was found that holds its electron and lies less than 1 eV above NMe3, in ωB97X-D3(BJ) and without zero-point energy."]}], "thresholds": [{"bond dissociation energy at 0 K": "CoCp(CO)(NMe3) → CoCp(CO) + NMe3", "eV": {"ωB97M-V": 0.66, "PBE0-D3(BJ)": 0.6, "r²SCAN-D4": 0.64, "B2GP-PLYP-D3(BJ)": -0.02}, "agreement": "They leave its sign open, as one is within 0.05 eV of zero, and span 0.68 eV (103% of ωB97M-V's).", "of_which_eV": {"zero-point": -0.05, "spin–orbit": 0.0}}, {"dissociative ionisation": "e⁻ + CoCp(CO)(NMe3) → CoCp(CO)⁺ + NMe3 + 2 e⁻", "eV": {"ωB97M-V": 7.85, "PBE0-D3(BJ)": 7.87, "r²SCAN-D4": 8.22, "B2GP-PLYP-D3(BJ)": 7.73}, "agreement": "They agree on its sign, and span 0.49 eV (6% of ωB97M-V's).", "of_which_eV": {"zero-point": -0.05, "spin–orbit": 0.0}, "dissociation_energy_of_CoCp(CO)(NMe3)⁺_into_these_in_ωB97M-V_eV": 2.19}, {"dissociative ionisation": "e⁻ + CoCp(CO)(NMe3) → CoCp(CO) + NMe3⁺ + 2 e⁻", "eV": {"ωB97M-V": 8.39, "PBE0-D3(BJ)": 8.16, "r²SCAN-D4": 8.11, "B2GP-PLYP-D3(BJ)": 7.69}, "agreement": "They agree on its sign, and span 0.70 eV (8% of ωB97M-V's).", "of_which_eV": {"zero-point": -0.09, "spin–orbit": 0.0}, "dissociation_energy_of_CoCp(CO)(NMe3)⁺_into_these_in_ωB97M-V_eV": 2.72}, {"dissociative attachment": "e⁻ + CoCp(CO)(NMe3) → CoCp(CO)⁻ + NMe3", "eV": {"ωB97M-V": -0.17, "PBE0-D3(BJ)": -0.21, "r²SCAN-D4": -0.42, "B2GP-PLYP-D3(BJ)": -0.37}, "agreement": "They agree on its sign, and span 0.25 eV (147% of ωB97M-V's).", "of_which_eV": {"zero-point": -0.11, "spin–orbit": 0.0}, "dissociation_energy_of_CoCp(CO)(NMe3)⁻_into_these_in_ωB97M-V_eV": 0.25}, {"ion pair": "e⁻ + CoCp(CO)(NMe3) → CoCp(CO)⁻ + NMe3⁺ + e⁻", "eV": {"ωB97M-V": 7.56, "PBE0-D3(BJ)": 7.35, "r²SCAN-D4": 7.04, "B2GP-PLYP-D3(BJ)": 7.33}, "agreement": "They agree on its sign, and span 0.52 eV (7% of ωB97M-V's).", "of_which_eV": {"zero-point": -0.16, "spin–orbit": 0.0}}]}], "notes": ["In ωB97M-V the lowest dissociative ionisation here is e⁻ + CoCp(CO)(NMe3) → CoCp(NMe3)⁺ + CO + 2 e⁻, at 6.59 eV. It's the lowest in the other methods too.", "In ωB97M-V the lowest dissociative attachment here is e⁻ + CoCp(CO)(NMe3) → CoCp(CO)⁻ + NMe3, at -0.17 eV. It's the lowest in the other methods too."]}, "structures": [{"species": "CoCp(CO)(NMe3)", "spin": "triplet", "⟨S²⟩_in_ωB97M-V": 2.06, "spins_relaxed": ["singlet", "triplet"], "electronic_energies_of_other_low_spins_over_this_one_eV": {"singlet": {"ωB97M-V": 0.13, "PBE0-D3(BJ)": 0.2, "r²SCAN-D4": -0.15, "B2GP-PLYP-D3(BJ)": -1.24}}, "in_ωB97X-D3(BJ)": {"parts": [{"part": "Co", "count": 1, "Hirshfeld_charge_e": 0.09, "Hirshfeld_spin": 1.85}, {"part": "Cp", "count": 1, "distances_Å": {"Co–C": [2.212, 2.221, 2.237, 2.269, 2.277]}, "Hirshfeld_charge_e": -0.22, "Hirshfeld_spin": 0.16}, {"part": "CO", "count": 1, "distances_Å": {"Co–C": 1.816}, "Hirshfeld_charge_e": -0.07, "Hirshfeld_spin": -0.08}, {"part": "NMe3", "count": 1, "distances_Å": {"Co–N": 2.23}, "Hirshfeld_charge_e": 0.21, "Hirshfeld_spin": 0.06}], "angles_degrees": {"C–Co–Cp": [127], "C–Co–N": [101], "Cp–Co–N": [130]}, "zero_point_energy_eV": 5.856, "atoms_Å": "Co 0.000 0.000 0.000; C 0.593 -1.629 1.374; C 0.264 -2.218 0.122; C -1.114 -1.972 -0.137; C -1.642 -1.246 0.967; C -0.587 -1.010 1.889; H 1.561 -1.675 1.874; H 0.941 -2.781 -0.523; H -1.673 -2.307 -1.011; H -2.670 -0.896 1.070; H -0.676 -0.493 2.845; C -1.112 1.237 -0.728; O -1.961 1.891 -1.137; C 3.080 -0.132 -0.296; N 1.957 0.606 -0.881; C 2.141 2.045 -0.666; C 1.855 0.313 -2.315; H 3.130 0.065 0.783; H 4.041 0.164 -0.761; H 2.930 -1.210 -0.442; H 2.162 2.257 0.413; H 3.086 2.404 -1.117; H 1.303 2.597 -1.112; H 2.784 0.592 -2.851; H 1.013 0.871 -2.746; H 1.666 -0.760 -2.456"}}, {"species": "CoCp(CO)(NMe3)⁺", "spin": "doublet", "⟨S²⟩_in_ωB97M-V": 0.78, "spins_relaxed": ["doublet", "quartet"], "electronic_energies_of_other_low_spins_over_this_one_eV": {"quartet": {"ωB97M-V": 0.46, "PBE0-D3(BJ)": 0.49, "r²SCAN-D4": 1.01, "B2GP-PLYP-D3(BJ)": 0.65}}, "starts_relaxed": {"by the learned potential": 56, "by DFT": 5}, "in_ωB97X-D3(BJ)": {"parts": [{"part": "Co", "count": 1, "Hirshfeld_charge_e": 0.18, "Hirshfeld_spin": 0.97}, {"part": "Cp", "count": 1, "distances_Å": {"Co–C": [2.077, 2.084, 2.125, 2.136, 2.137]}, "Hirshfeld_charge_e": 0.26, "Hirshfeld_spin": 0.02}, {"part": "CO", "count": 1, "distances_Å": {"Co–C": 1.835}, "Hirshfeld_charge_e": 0.14, "Hirshfeld_spin": 0.0}, {"part": "NMe3", "count": 1, "distances_Å": {"Co–N": 2.004}, "Hirshfeld_charge_e": 0.42, "Hirshfeld_spin": 0.01}], "angles_degrees": {"C–Co–Cp": [124], "C–Co–N": [98], "Cp–Co–N": [136]}, "zero_point_energy_eV": 5.965, "atoms_Å": "Co 0.000 0.000 0.000; C 0.570 -1.475 1.357; C 0.129 -2.127 0.143; C -1.202 -1.765 -0.083; C -1.600 -0.874 0.994; C -0.525 -0.767 1.911; H 1.555 -1.581 1.810; H 0.740 -2.763 -0.499; H -1.826 -2.067 -0.924; H -2.585 -0.421 1.109; H -0.521 -0.180 2.830; C -1.132 1.087 -0.951; O -1.903 1.692 -1.511; C 2.913 -0.111 -0.284; N 1.730 0.624 -0.796; C 1.888 2.058 -0.443; C 1.695 0.476 -2.272; H 2.991 0.021 0.802; H 3.830 0.280 -0.757; H 2.819 -1.178 -0.519; H 1.866 2.175 0.650; H 2.849 2.442 -0.823; H 1.076 2.649 -0.886; H 2.647 0.819 -2.711; H 0.878 1.076 -2.694; H 1.536 -0.579 -2.531"}}, {"species": "CoCp(CO)(NMe3)⁻", "spin": "doublet", "⟨S²⟩_in_ωB97M-V": 0.94, "spins_relaxed": ["doublet", "quartet"], "starts_relaxed": {"by the learned potential": 56, "by DFT": 5}, "in_ωB97X-D3(BJ)": {"parts": [{"part": "Co", "count": 1, "Hirshfeld_charge_e": -0.07, "Hirshfeld_spin": 1.31}, {"part": "Cp", "count": 1, "distances_Å": {"Co–C": [2.201, 2.25, 2.27, 2.36, 2.371]}, "Hirshfeld_charge_e": -0.47, "Hirshfeld_spin": 0.04}, {"part": "CO", "count": 1, "distances_Å": {"Co–C": 1.687}, "Hirshfeld_charge_e": -0.41, "Hirshfeld_spin": -0.33}, {"part": "NMe3", "count": 1, "distances_Å": {"Co–N": 4.397}, "Hirshfeld_charge_e": -0.06, "Hirshfeld_spin": -0.01}], "angles_degrees": {"C–Co–Cp": [167], "C–Co–N": [79], "Cp–Co–N": [89]}, "zero_point_energy_eV": 5.766, "atoms_Å": "Co 0.000 0.000 0.000; C 0.775 -1.197 1.740; C 1.384 -1.812 0.610; C 0.352 -2.335 -0.214; C -0.898 -2.045 0.400; C -0.641 -1.347 1.619; H 1.303 -0.717 2.566; H 2.454 -1.842 0.392; H 0.493 -2.842 -1.171; H -1.880 -2.326 0.015; H -1.388 -1.022 2.345; C 0.125 1.407 -0.924; O 0.287 2.367 -1.595; C 5.564 -0.059 -1.744; N 4.217 -0.187 -1.231; C 3.874 0.920 -0.350; C 3.246 -0.313 -2.309; H 6.285 -0.015 -0.910; H 5.704 0.858 -2.365; H 5.817 -0.932 -2.369; H 4.566 0.940 0.509; H 3.930 1.904 -0.868; H 2.846 0.796 0.023; H 3.254 0.570 -2.987; H 2.234 -0.405 -1.889; H 3.469 -1.212 -2.907"}}], "notes_on_the_results": {"doubts": ["The double hybrid lies 0.69 eV outside the other functionals' range for e⁻ + CoCp(CO)(NMe3) → Co(CO)(NMe3)⁺ + Cp⁻ + e⁻ (and over 0.6 eV for 3 more thresholds). Either side may be wrong, as where one determinant describes a species badly.", "The methods disagree on the spin of CoCp(CO)(NMe3): the singlet is lower in r²SCAN-D4 and B2GP-PLYP-D3(BJ), by up to 1.24 eV. The relaxed CoCp(CO)(NMe3) is taken as the triplet in every method.", "In the reference determinant of B2GP-PLYP-D3(BJ), CoCp(CO)(NMe3) is a mixture of spins (⟨S²⟩ is 2.52, against 2.00 for a pure triplet), which makes B2GP-PLYP-D3(BJ) less sure.", "In the reference determinant of B2GP-PLYP-D3(BJ), CoCp(CO)(NMe3)⁺ is a mixture of spins (⟨S²⟩ is 0.99, against 0.75 for a pure doublet), which makes B2GP-PLYP-D3(BJ) less sure.", "In ωB97M-V, CoCp(CO)(NMe3)⁻ is a mixture of spins (⟨S²⟩ is 0.94, against 0.75 for a pure doublet), and no energy is corrected for that.", "In the reference determinant of B2GP-PLYP-D3(BJ), Co(CO)(NMe3) is a mixture of spins (⟨S²⟩ is 1.58, against 0.75 for a pure doublet), which makes B2GP-PLYP-D3(BJ) less sure.", "In B2GP-PLYP-D3(BJ), Co(CO)(NMe3) slid away from the electronic state that it started in.", "The methods disagree on the spin of CoCp(CO)⁺: the doublet is lower in r²SCAN-D4, by up to 0.11 eV. The relaxed CoCp(CO)⁺ is taken as the quartet in every method.", "In ωB97M-V, CoCp(CO)⁻ is a mixture of spins (⟨S²⟩ is 0.94, against 0.75 for a pure doublet), and no energy is corrected for that.", "In the reference determinant of B2GP-PLYP-D3(BJ), CoCp(CO)(NMe3)⁺ at the neutral's structure is a mixture of spins (⟨S²⟩ is 1.30, against 0.75 for a pure doublet), which makes B2GP-PLYP-D3(BJ) less sure.", "In the reference determinant of B2GP-PLYP-D3(BJ), CoCp(CO)(NMe3) at the anion's structure is a mixture of spins (⟨S²⟩ is 2.35, against 2.00 for a pure triplet), which makes B2GP-PLYP-D3(BJ) less sure."]}, "run_times": ["ωB97X-D3(BJ) relaxations of a neutral species, with its vibrations, and its single points in four functionals and with spin–orbit coupling, and its ions at that structure, its Hartree–Fock orbitals and its dipole in small fields, in PySCF, 2 runs (24 to 26 atoms): 2,770 to 3,662 s each on 16 vCPUs (Intel Xeon).", "search over the ions' shapes, conformers and spins, with the learned potential OrbMol-v2, 6 runs (10 to 26 atoms): 28 to 345 s each on 4 vCPUs (AMD EPYC).", "ωB97X-D3(BJ) relaxations of a cation, with its vibrations, and its single points in four functionals and with spin–orbit coupling, in PySCF, 2 runs (24 to 26 atoms): 2,146 to 2,851 s each on 16 vCPUs (AMD EPYC, Intel Xeon).", "ωB97X-D3(BJ) relaxations of an anion, with its vibrations, and its single points in four functionals and with spin–orbit coupling, in PySCF, 2 runs (24 to 26 atoms): 4,035 to 6,321 s each on 16 vCPUs (AMD EPYC, Intel Xeon).", "search over shapes, conformers and spins, with the learned potential OrbMol-v2 (16 atoms): 25 s on 4 vCPUs (AMD EPYC).", "ωB97X-D3(BJ) relaxations of a neutral species, with its vibrations, and its single points in four functionals and with spin–orbit coupling, and its ions at that structure, its Hartree–Fock orbitals and its dipole in small fields, in PySCF, 2 runs (13 to 16 atoms): 2,057 to 2,402 s each on 8 vCPUs (AMD EPYC).", "ωB97X-D3(BJ) relaxations of a cation, with its vibrations, and its single points in four functionals and with spin–orbit coupling, in PySCF, 2 runs (13 to 16 atoms): 1,116 to 1,118 s each on 8 vCPUs (AMD EPYC).", "ωB97X-D3(BJ) relaxations of an anion, in PySCF (16 atoms): 1,205 s on 8 vCPUs (Intel Xeon).", "ωB97X-D3(BJ) relaxations of a neutral species, with its vibrations, and its single points in four functionals and with spin–orbit coupling, and its ions at that structure, its Hartree–Fock orbitals and its dipole in small fields, in PySCF, 3 runs (2 to 13 atoms): 21 to 519 s each on 4 vCPUs (AMD EPYC).", "ωB97X-D3(BJ) relaxations of a cation, with its vibrations, and its single points in four functionals and with spin–orbit coupling, in PySCF, 3 runs (2 to 13 atoms): 26 to 537 s each on 4 vCPUs (AMD EPYC).", "ωB97X-D3(BJ) relaxations of an anion, with its vibrations, and its single points in four functionals and with spin–orbit coupling, in PySCF (10 atoms): 441 s on 4 vCPUs (AMD EPYC).", "ωB97X-D3(BJ) relaxations of an anion, in PySCF, 2 runs (2 to 13 atoms): 14 to 129 s each on 4 vCPUs (AMD EPYC).", "ωB97X-D3(BJ) relaxations of an anion, with its vibrations, and its single points in four functionals and with spin–orbit coupling, in PySCF (13 atoms): 1,872 s on 8 vCPUs (AMD EPYC)."]}